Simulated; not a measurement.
{"material": "amorphous Ta₅₀Zr₃₀La₂₀ oxide", "family": "optical oxide films and glasses", "design": {"base": "Ta", "second": "Zr", "second_percent": 30, "third": "La", "third_percent": 20, "fourth": null, "fourth_percent": 0}, "nominal_atomic_percent": {"La": 6.35, "O": 68.25, "Ta": 15.87, "Zr": 9.52}, "method": "One cell of this glass, which learned potentials quenched from the melt and DFT then relaxed. One cell's values scatter about the glass's. Springs kept the hot anions from pairing. So fast a quench leaves more disorder than a real glass has, and the composition may really crystallise or unmix. VASP then calculated the cells in r²SCAN+rVV10 at one k-point, without spin. A cell counts as relaxed if no force is over 0.15 eV/Å. A learned potential proposes how the ions follow a strain or a field, and directions in which it slides are pinned. That can leave one cell's modulus a fifth too high. The moduli are Voigt's averages, an upper bound. Neighbours are counted within 1.32 times the cation's usual distance to its three nearest anions, and their means are over the cations. The mean bond length averages each kind of bond's median. The formation energy is from the elements' crystals and molecules, whose runs had their own cutoff and k-meshes, with no correction. The electrons' responses are plain r²SCAN's. The spectrum is of independent electrons on a finer mesh, with the empty bands raised by HSE06's shift. Tauc's line is fitted where α is 30,000 to 200,000 per cm, and no gap is given where it ends well below the cells' lowest transitions. The index is at 633 nm, from ε∞ in a finite field, with that spectrum's dispersion.", "check_against_measurements": {"summary": "Against measurements on dense films and bulk glasses of oxides and oxynitrides, this method's mean error, and its root-mean-square error in a change, were: density 1% low and 5% (45 cases); Young's modulus 18% low and 21% (29 cases); index 1% high and 3% (34 cases); dielectric constant κ 3% low and 37% (76 cases); Tauc gap 13% low and 23% (31 cases, and 1 with no value). Over amorphous materials of all sorts, they were 1% high and 2% for 50 bond lengths, and 1% high and 13% for 53 coordination numbers. No formation energy or thermal conductivity was compared.", "properties": {"density": {"bar": "met", "least_change_taken_as_resolved": "12%"}, "Young's modulus": {"bar": "missed, with an error in a change of 21% (23% among films), against a bar of 11% and 64% for predicting no change", "least_change_taken_as_resolved": "26%"}, "refractive index": {"bar": "missed, with an error in a change of 4.1% among films, against a bar of 3.5% and 19% for predicting no change", "least_change_taken_as_resolved": "7%"}, "dielectric constant κ": {"bar": "missed, with an error in a change of 37% (45% among films), against a bar of 15% and 90% for predicting no change", "least_change_taken_as_resolved": "57%"}, "Tauc gap": {"bar": "missed, with an error in a change of 23%, against a bar of 9% and 39% for predicting no change", "least_change_taken_as_resolved": "26%"}, "mean bond length": {"bar": "missed, with an error in a change of 2.7% among films, against a bar of 2% and 22% for predicting no change", "least_change_taken_as_resolved": "4%"}, "mean coordination number": {"bar": "missed, with an error in a change of 13% (15% among films), against a bar of 10% and 69% for predicting no change", "least_change_taken_as_resolved": "17%"}}}, "known_limit": "In the comparison with measurements, five of nine films with much La or Zr had a calculated κ of 1.6 to 1.8 times the measured one, though two of LaLuO₃ had a third too little. So a rise in κ that comes from adding either may not be real.", "atoms_in_the_cell": {"La": 6, "O": 67, "Ta": 16, "Zr": 9}, "density_g_per_cm3": 6.948, "youngs_modulus_gpa": 102.626, "mean_coordination": 6.419, "mean_bond_length_angstrom": 2.157, "formation_energy_ev_per_atom": -3.349, "static_dielectric_constant": 20.744, "refractive_index": 2.118, "tauc_gap_ev": 4.89, "bulk_modulus_gpa": 83.297, "shear_modulus_gpa": 39.634, "electronic_dielectric_constant": 4.319, "hse06_gap_between_levels_at_gamma_ev": 4.763, "failures": [], "structure_from_the_learned_potential": {"cubic_cell_side_angstrom": 11.047, "positions_angstrom": {"La": [[5.439, 7.67, 7.444], [5.001, 1.143, 1.322], [0.988, 1.213, 6.559], [10.089, 4.022, 8.789], [8.709, 2.765, 5.727], [6.042, 3.778, 9.503]], "O": [[7.805, 2.515, 8.311], [1.051, 10.033, 5.36], [10.677, 7.519, 1.794], [2.942, 10.552, 7.162], [6.762, 1.628, 3.201], [7.64, 10.353, 0.695], [8.87, 8.647, 6.602], [7.038, 6.62, 5.675], [4.77, 1.796, 7.959], [3.253, 1.811, 5.83], [3.894, 4.298, 10.988], [0.432, 6.416, 5.702], [1.496, 6.26, 10.46], [8.155, 10.712, 9.178], [5.957, 3.825, 6.684], [9.619, 6.072, 3.807], [3.412, 9.165, 9.435], [6.859, 0.896, 5.984], [1.362, 3.498, 9.683], [4.09, 0.82, 3.545], [1.43, 9.025, 2.702], [4.439, 3.705, 4.77], [6.409, 5.928, 8.508], [1.16, 5.268, 3.158], [3.851, 6.697, 1.409], [9.038, 7.154, 8.716], [9.155, 5.011, 6.702], [8.513, 7.192, 0.383], [8.034, 10.154, 4.429], [9.728, 10.188, 2.024], [1.061, 2.84, 1.156], [7.888, 7.795, 2.751], [8.191, 4.696, 10.074], [2.343, 4.213, 6.188], [3.122, 1.028, 10.896], [5.316, 5.783, 3.449], [4.332, 5.939, 6.156], [10.439, 1.722, 9.999], [3.889, 3.23, 2.322], [1.777, 0.991, 8.848], [3.793, 6.705, 9.432], [1.721, 5.965, 8.099], [7.592, 4.996, 2.01], [6.229, 3.201, 1.035], [1.583, 8.662, 10.957], [10.028, 0.788, 5.009], [6.118, 10.108, 2.723], [1.36, 2.573, 3.823], [4.56, 9.637, 5.237], [5.987, 6.104, 0.104], [5.056, 9.714, 0.342], [10.289, 10.601, 7.269], [2.465, 7.541, 4.761], [6.481, 8.208, 9.74], [3.819, 4.191, 8.395], [10.081, 9.486, 10.53], [0.526, 8.473, 8.344], [5.85, 0.895, 10.1], [8.626, 1.906, 1.129], [10.223, 4.849, 1.331], [5.629, 10.182, 8.322], [9.575, 3.155, 3.295], [10.245, 8.439, 4.453], [7.231, 3.984, 4.28], [10.543, 2.747, 7.081], [2.889, 7.934, 7.169], [0.533, 0.187, 0.642]], "Ta": [[1.268, 1.671, 10.624], [9.028, 6.228, 1.944], [2.743, 9.298, 5.776], [3.237, 2.483, 3.909], [2.242, 6.092, 6.262], [0.228, 3.77, 2.556], [0.378, 9.226, 1.207], [1.993, 7.795, 9.247], [5.962, 5.165, 5.064], [9.883, 10.031, 5.462], [2.624, 4.906, 9.778], [6.508, 10.076, 10.211], [7.704, 6.48, 9.854], [7.972, 9.584, 2.605], [7.737, 3.013, 2.358], [4.117, 3.313, 6.729]], "Zr": [[5.862, 11.038, 4.452], [4.61, 7.683, 11.03], [6.724, 0.942, 7.936], [0.672, 7.248, 3.656], [9.191, 6.684, 5.745], [5.044, 5.027, 1.618], [9.469, 0.348, 0.091], [9.702, 9.124, 8.562], [3.665, 0.113, 8.998]]}}, "structure_relaxed_by_dft": {"cubic_cell_side_angstrom": 11.034, "positions_angstrom": {"La": [[5.403, 7.655, 7.474], [4.948, 1.153, 1.333], [0.992, 1.234, 6.505], [9.996, 3.938, 8.833], [8.703, 2.769, 5.708], [5.999, 3.744, 9.531]], "O": [[7.84, 2.524, 8.321], [1.053, 10.026, 5.31], [10.724, 7.495, 1.757], [2.907, 10.535, 7.134], [6.712, 1.642, 3.243], [7.648, 10.255, 0.702], [8.944, 8.63, 6.553], [7.028, 6.629, 5.694], [4.826, 1.811, 7.966], [3.293, 1.81, 5.85], [3.859, 4.267, 10.947], [0.442, 6.441, 5.674], [1.415, 6.258, 10.383], [8.156, 10.684, 9.194], [6.008, 3.826, 6.673], [9.677, 6.039, 3.785], [3.412, 9.161, 9.378], [6.915, 0.887, 5.995], [1.314, 3.495, 9.696], [4.059, 0.822, 3.545], [1.493, 9.02, 2.688], [4.505, 3.667, 4.746], [6.315, 5.896, 8.566], [1.214, 5.25, 3.163], [3.701, 6.674, 1.412], [8.86, 7.255, 8.744], [9.161, 5.035, 6.714], [8.469, 7.24, 0.42], [8.051, 10.14, 4.428], [9.742, 10.134, 2.019], [1.08, 2.817, 1.161], [7.908, 7.725, 2.827], [8.136, 4.724, 10.109], [2.367, 4.191, 6.079], [3.127, 1.022, 10.85], [5.31, 5.801, 3.437], [4.339, 5.886, 6.156], [10.418, 1.685, 10.009], [3.801, 3.252, 2.324], [1.772, 1.025, 8.809], [3.763, 6.703, 9.455], [1.757, 5.94, 8.049], [7.679, 4.968, 1.986], [6.176, 3.222, 1.072], [1.655, 8.631, 10.94], [10.024, 0.8, 4.986], [6.14, 10.083, 2.733], [1.327, 2.543, 3.859], [4.58, 9.637, 5.238], [5.913, 6.158, 0.201], [5.003, 9.766, 0.363], [10.298, 10.609, 7.243], [2.508, 7.519, 4.734], [6.349, 8.201, 9.778], [3.774, 4.172, 8.37], [10.136, 9.475, 10.505], [0.499, 8.42, 8.289], [5.906, 0.925, 10.121], [8.576, 1.862, 1.141], [10.279, 4.846, 1.294], [5.635, 10.194, 8.324], [9.568, 3.145, 3.266], [10.249, 8.444, 4.362], [7.254, 4.009, 4.259], [10.523, 2.737, 7.077], [2.893, 7.923, 7.131], [0.562, 0.179, 0.665]], "Ta": [[1.265, 1.663, 10.607], [9.071, 6.232, 1.926], [2.763, 9.284, 5.73], [3.213, 2.484, 3.933], [2.252, 6.07, 6.209], [0.242, 3.761, 2.555], [0.432, 9.217, 1.193], [1.979, 7.782, 9.195], [5.971, 5.175, 5.047], [9.929, 10.019, 5.418], [2.579, 4.902, 9.745], [6.478, 10.076, 10.224], [7.599, 6.504, 9.913], [7.988, 9.518, 2.616], [7.708, 3.023, 2.358], [4.164, 3.325, 6.714]], "Zr": [[5.902, 0.022, 4.441], [4.512, 7.73, 0.031], [6.773, 0.935, 7.947], [0.712, 7.231, 3.623], [9.195, 6.674, 5.705], [4.888, 5.039, 1.636], [9.457, 0.311, 0.13], [9.688, 9.147, 8.542], [3.644, 0.12, 8.945]]}}, "run_times": ["melt and quench on the learned potential PET-MAD-S 1.6 (with VASP's single points, to correct its pressure), 6 runs (97 to 101 atoms): 4,905 to 8,848 s each on 4 vCPUs (Intel Xeon).", "r²SCAN+rVV10 relaxation in VASP, 6 runs (97 to 101 atoms): 919 to 4,684 s each on 16 vCPUs (AMD EPYC, Intel Xeon).", "r²SCAN response to a field in VASP, 4 runs (97 to 101 atoms): 2,140 to 3,490 s each on 16 vCPUs (AMD EPYC, Intel Xeon).", "r²SCAN+rVV10 force constants in VASP, 4 runs (97 to 101 atoms): 705 to 1,678 s each on 16 vCPUs (AMD EPYC, Intel Xeon).", "r²SCAN+rVV10 elastic constants in VASP, 6 runs (97 to 101 atoms): 1,112 to 2,166 s each on 16 vCPUs (AMD EPYC, Intel Xeon).", "HSE06 levels in VASP, 4 runs (97 to 101 atoms): 347 to 577 s each on 16 vCPUs (AMD EPYC, Intel Xeon).", "r²SCAN optical spectrum in VASP, 4 runs (97 to 101 atoms): 668 to 1,876 s each on 16 vCPUs (AMD EPYC, Intel Xeon)."]}